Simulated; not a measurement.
{"formula": "Ba(BF4)3", "space_group": "P6_3/m", "property": "magnetic moments under pressure", "method": {"name": "r²SCAN, from cells of slightly less and more volume with the shape and atoms relaxed, at 0 K", "program": "dft", "known_error": "In our tests of r²SCAN on three strongly magnetic metals, the net moment's fall with pressure was within 12% of the measured one in two of them, but three times too small in YFe₂, and in 29 crystals whose d ln m/d ln V was 1 or more, another meta-GGA found no magnetic order in half, and typically differed by a factor of two in the rest."}, "notes": ["The remaining notes are on the crystal's structure and ground state.", "r²SCAN can give a metal moments that are too large, or that the real one lacks, and can choose the wrong order."], "caution": "Some of these results are doubtful; see the notes after them.", "structure": {"cell": {"a": 9.37, "c": 6.463}, "sites": [["Ba", "2c", "1/3", "2/3", 0.25], ["B", "6h", 0.3957, 0.1012, 0.25], ["F", "6h", 0.0073, 0.4645, 0.25], ["F", "6h", 0.225, 0.0154, 0.25], ["F", "12i", 0.2014, 0.7499, 0.573]], "relaxed_in": "r²SCAN", "starting_structure": "a calculated one from the Alexandria database"}, "values": {"log_moment_slope_with_log_volume": 0.05, "hydrostatic_bulk_modulus_GPa": 6.5}, "ground_state": {"method": "r²SCAN", "program": "dft", "energy_above_hull_meV_per_atom": 65, "magnetic_order": "ferromagnetic", "kind_of_order_is_decided_in_this_method": false}, "notes_on_the_results": {"notes": ["With 2% less and more volume (steps of 0.02 in ln V), and the shape and atoms relaxed, in the same magnetic order, the pressure changes by +0.14 and −0.13 GPa, which is a bulk modulus of 6.5 GPa. Each 1% of volume changes a by 0.41% and c by 0.17%.", "The integral of the spin density's size, which is 0.07 μB per atom, changes by −0.10% when squeezed and by +0.09% when stretched, so d ln m/d ln V is 0.05. The net moment doesn't change.", "Its elastic constants didn't settle whether the structure is mechanically stable, and these results are for it with its symmetry kept.", "The remaining notes are on the crystal's structure and ground state.", "The magnetic order is undecided, since a rougher run with opposed spins, which are slight within the atomic spheres, ended near or below parallel spins and wasn't followed up.", "The ground state's Fermi level lies less than 0.1 eV below a gap of about 9.3 eV, with 2 holes between them for every 32 atoms. The crystal's carriers and moments are those of holes in its anions' p bands. A functional without exact exchange spreads such holes too far, and so can a hybrid on the same symmetric structure. A real crystal would probably trap them, on single anions or in bonds between two, and not be a magnetic metal."]}, "run_times": {"this_property": ["r²SCAN relaxation in a fixed cell, 7 runs (32 atoms, 216 k-points, spin-polarised): from 42 s (2 steps) to 93 s (7 steps) on 16 vCPUs (AMD EPYC), summing to 7.7 min."]}}